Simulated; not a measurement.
{"formula": "HfZn2", "space_group": "Fd-3m", "property": "sound speeds, the Debye temperature, and rough estimates of the thermal conductivity", "method": {"name": "Christoffel's equation for sound, starting from the crystal as relaxed in BEEF-vdW", "program": "VASP 6.6.1", "run_in": "BEEF-vdW", "by_quantity": ["Debye temperature, longitudinal speed of sound, transverse speed of sound: BEEF-vdW, from the elastic constants"], "in_general": "The elastic constants, from strained cells in the ground state's own method, give the speeds and the Debye temperature. Cahill's model gives the conductivity of a glass, and Slack's formula a rough one for the crystal, with no scattering calculated and the anharmonicity guessed from Poisson's ratio. In our test on 51 measured crystals, with r²SCAN's elastic constants, Slack's was typically off by a factor of 2.6, either way. The ground state's own program gives the stresses. Our own scripts fit the elastic constants to them, and apply the published formulas."}, "structure": {"origin_choice": 2, "cell": {"a": 7.374}, "sites": [["Hf", "8a", 0.125, 0.125, 0.125], ["Zn", "16d", 0.5, 0.5, 0.5]], "relaxed_in": "BEEF-vdW", "starting_structure": "a measured one from the Crystallography Open Database"}, "values": {"longitudinal_sound_speed_of_a_polycrystal_in_km/s": 4.25, "shear_sound_speed_of_a_polycrystal_in_km/s": 2.38, "Debye_mean_of_the_sound_speeds_in_km/s": 2.65, "highest_sound_speed_in_any_direction_in_km/s": 4.27, "lowest_sound_speed_in_any_direction_in_km/s": 2.34, "acoustic_impedance_of_a_polycrystal_in_MRayl": 43.5, "Debye_temperature_from_the_elastic_constants_in_K": 309, "least_lattice_thermal_conductivity_at_300_K_by_Cahill's_model_in_W/(m_K)": 0.72, "lattice_thermal_conductivity_at_300_K_by_Slack's_formula_in_W/(m_K)": null}, "notes_on_the_results": {"notes": ["Sound, from the elastic constants by VASP's BEEF-vdW: in a polycrystal 4.25 km/s lengthwise and 2.38 in shear, from a bulk modulus of 108 GPa, a shear modulus of 58.1 GPa and a density of 10.24 g/cm³. Its acoustic impedance is 43.5 MRayl.", "The three waves' speeds in km/s are 4.22, 2.41 and 2.41 along a. Over all directions they range from 2.34 to 4.27.", "Debye temperature: 309 K, from a mean speed of 2.65 km/s, which is over the single crystal's directions and weights the slowest waves most.", "Cahill's model gives 0.72 W/(m K) at 300 K for the conductivity that its lattice would have as a glass, which is roughly the least that it could have.", "In BEEF-vdW it is a metal, whose electrons carry and scatter heat, so Slack's estimate is left out."]}, "run_times": {"this_calculation": ["The learned potential PET-OMat, finite-difference Hessian to precondition DFT's relaxation, 3 runs (6 atoms): 1 to 11 s each on 4 vCPUs (AMD EPYC), summing to 23 s.", "VASP, BEEF-vdW relaxation in a fixed cell for the elastic constants, 3 runs (6 atoms, 13×13×13 k-mesh, spin-polarised): from 59 s (1 step) to 8.0 min (2 steps) on 16 vCPUs, summing to 13 min.", "Together these used 3.6 vCPU-hours."]}}